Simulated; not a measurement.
{"formula": "CsLiReBr6", "space_group": "P-31c", "property": "refractive index and optical absorption", "method": {"name": "r²SCAN+rVV10 by independent particles, moved to HSE06's gap, without excitons, local fields, phonons or spin–orbit coupling", "program": "dft", "known_error": "We have no test on magnets, and in our tests on 54 other crystals with direct gaps over 1.2 eV, it missed the refractive index measured below the gap by 3% on average."}, "notes": ["In a magnet one shift for all transitions is crude, and those within an ion's own shell, which colour many such crystals, are missing. Its magnetic order, with its orbitals, has less symmetry than the given structure, and so adds to any difference between polarisations. Domains, or warmth, would average that part out. If p, d or f levels of Re form a band edge, spin–orbit coupling mixes them, which can brighten a weak or forbidden transition, though not one that parity forbids, and can shrink the spread between polarisations.", "Spin–orbit coupling, which is left out, may change the gap and this spectrum.", "The onsets share the error of HSE06's gap. In our one test on a magnet of a 4d or 5d metal HSE06's gap was about 2 eV wider than the measured one, and in 44 magnetic insulators of 3d metals it missed by 0.7 eV on average.", "The remaining notes are on the crystal's structure and ground state.", "Without a U, the gap in r²SCAN+rVV10 of a compound with moments on an open d shell can be several times too narrow.", "With spin–orbit coupling a gap in r²SCAN+rVV10 is usually too narrow, so it needn't be nearer the real one than the gap without.", "The magnetic orders were compared without spin–orbit coupling, which is strong on Re, and can change which is lowest.", "r²SCAN+rVV10 can choose the wrong magnetic order, or give one to a crystal that really has none."], "caution": "Some of these results are doubtful; see the notes after them.", "structure": {"cell": {"a": 6.712, "c": 16.265}, "sites": [["Cs", "2b", 0, 0, 0], ["Li", "2c", "1/3", "2/3", 0.25], ["Re", "2d", "2/3", "1/3", 0.25], ["Br", "12i", 0.0192, 0.3696, 0.6604]], "relaxed_in": "r²SCAN+rVV10", "starting_structure": "a calculated one from the Alexandria database"}, "values": {"refractive_index_at_long_wavelengths": 1.87, "electronic_permittivity": 3.5, "refractive_index_at_589_nm": 1.95, "refractive_index_at_589_nm_by_polarisation": {"across c": 1.96, "along c": 1.93}, "birefringence_at_long_wavelengths": 0.019, "birefringence_at_589_nm": 0.04, "abbe_number": 13, "onset_of_direct_absorption_at_1_per_μm_eV": 2.97, "onset_above_band_gap_eV": 0.1, "onset_of_direct_absorption_at_10_per_μm_eV": 3.74, "direct_absorption_at_589_nm_per_μm": 0, "efficiency_of_an_ideal_solar_cell_0.5_μm_thick_by_direct_absorption_percent": 3.9}, "ground_state": {"method": "r²SCAN+rVV10", "program": "dft", "energy_above_hull_meV_per_atom": 80, "magnetic_order": "antiferromagnetic"}, "notes_on_the_results": {"notes": ["Every transition is moved up by 0.97 eV, which makes the least direct gap 2.88 eV, as in HSE06. That is also its band gap, to within 0.02 eV.", "The transition across r²SCAN+rVV10's least direct gap is forbidden or nearly so: its Kane energy 2|p|²/m is under 0.01 eV. The first transition at that point whose mean Kane energy is 1 eV or more lies 1.17 eV higher.", "Some polarisation reaches 1 per μm at 2.93 eV, and at 3.08 eV all of them do, a spread of 0.15 eV. By axis, it is first reached at 2.94 eV across c and 3.08 eV along c.", "Up to 10 eV, the mean ε₂, smoothed by 0.1 eV, has 7 peaks, of which the lowest in energy and the most prominent are 0.67 at 3.1 eV, 3.6 at 4.4 eV, 2.8 at 5.6 eV and 3.9 at 7.5 eV.", "The mean indices, the absorption, its onsets and the efficiency are from n and k averaged over the three principal polarisations, whose permittivities are the eigenvalues of the complex tensor. The electronic permittivity is the mean of those eigenvalues in the static limit, and so needn't be the mean index squared.", "Sunlight (AM1.5G) offers 2.6 mA/cm² above the band gap of 2.87 eV, of which a film 500 nm thick on a mirror, with no reflection at its front, absorbs 1.7. With only the radiative loss of a perfect absorber with that gap, a film's efficiency would be 3.9%.", "The order of its spins splits polarisations that the given structure makes alike, so the spread of the onsets is unsure, and the birefringence may owe something to that order.", "The remaining notes are on the crystal's structure and ground state.", "The ground state's band edges weren't searched for again with spin–orbit coupling, so its gap with that may be too wide."]}, "run_times": {"this_property": ["HSE06 single point with band energies (36 atoms, 4 k-points, bands at 8 k-points, spin-polarised): 3.7 min on 32 vCPUs (Intel Xeon).", "r²SCAN+rVV10 single point with independent-particle optics (36 atoms, 54 k-points, 373 bands, k·p interpolation between the k-points, spin-polarised): 4.0 min on 16 vCPUs (Intel Xeon).", "r²SCAN+rVV10 single point with independent-particle optics (36 atoms, 54 k-points, 1 k-point for the optics, 92 empty bands, spin-polarised): 3.5 min on 16 vCPUs (Intel Xeon).", "Together these used 4.0 vCPU-hours."]}}